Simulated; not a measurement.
{"formula": "FeCoB", "space_group": "Fmmm", "property": "magnetic ground state among collinear orders", "method": {"name": "r²SCAN", "program": "dft", "known_error": "On metals of V to Ni other than oxides and halides in our tests, it told rightly whether a magnet has a net moment or is an antiferromagnet in 82 of 96, made strong magnets' net moments 14% too large on average, and gave moments to 13 of 22 that have no magnetic order. Its competing phases and elements may have used one too. Put on one zero, their energies agreed within 0.13 meV per atom in nine of ten, but about one magnetic run in fifty ended in another state."}, "notes": ["The moments are spins alone, and a site's is that within a sphere whose radius is about 0.4 of its atom's shortest bond.", "Moments that are too large can reverse the polarisation's sign, as they do in iron.", "r²SCAN puts the magnetic metals Cr, Fe and Co too low in energy beside many of their compounds, so one that has been made can seem unstable, most of all where that element is among its competing phases.", "In our tests r²SCAN made most magnetic metals' net moments too large, a few by over half. A weak moment can be several times too large, and even a large one may not be real."], "caution": "Some of these results are doubtful; see the notes after them.", "structure": {"cell": {"a": 4.163, "b": 7.084, "c": 7.185}, "sites": [["Fe", "8h", 0, 0.1645, 0], ["Co", "8i", 0, 0, 0.3334], ["B", "8f", 0.25, 0.25, 0.25]], "relaxed_in": "r²SCAN", "starting_structure": "a calculated one from the Materials Project"}, "values": {"magnetic_order": "ferromagnetic", "kind_of_order_is_decided_in_this_method": true, "net_moment_μB_per_formula_unit": 3.67, "magnetisation_T": 1.61, "site_moments_μB": {"Fe": 2.4, "Co": 1.5, "B": -0.12}, "spin_polarisation_at_fermi_level_percent": -59, "list_of_orders": [{"order": "parallel spins", "energy_meV_per_magnetic_atom": 0}, {"order": "spins opposed in none of the Fe–Fe pairs at 2.33 Å, none of the Co–Co pairs at 2.40 Å, all of the Fe–Fe pairs at 2.41 Å and 1/4 of the Co–Fe pairs at 2.67 Å", "energy_meV_per_magnetic_atom": 111}, {"order": "spins opposed in none of the Fe–Fe pairs at 2.33 Å, 2/3 of the Co–Co pairs at 2.40 Å, none of the Fe–Fe pairs at 2.41 Å and 1/4 of the Co–Fe pairs at 2.67 Å (1.1 μB on Co)", "energy_meV_per_magnetic_atom": 134}, {"order": "spins opposed in all of the Fe–Fe pairs at 2.33 Å, 1/3 of the Co–Co pairs at 2.40 Å, none of the Fe–Fe pairs at 2.41 Å and half of the Co–Fe pairs at 2.67 Å (1.1 μB on Co)", "energy_meV_per_magnetic_atom": 185}]}, "ground_state": {"method": "r²SCAN", "program": "dft", "energy_above_hull_meV_per_atom": 45}, "notes_on_the_results": {"notes": ["By their coarse meshes of k-points, the list's energies can be several meV off.", "The polarisation is averaged over about 0.1 eV, and is negative since it favours the minority spin.", "This is the lowest state found from 23 collinear starts. The list's distances and energies, per Fe or Co atom, are from rougher runs with fewer k-points, on the structure relaxed from parallel spins. With the two compared states relaxed and with the full k-points, the best other state lies 102 meV per Fe or Co atom higher. The list leaves out further states, from +165 up."]}}